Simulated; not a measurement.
{"series": "The ions of HfClX3, in the gas", "what_changes": "the ligand X", "about": "These values are gathered from the members' own records, and the series may have further members that aren't given here. A pair of members is compared in the methods that have both. The methods disagree on it if two put it in opposite orders, each by more than any stated margin, and it's otherwise too close to tell if one is within that margin. Signs are counted likewise. A percentage is null where the mean size is within the margin. Agreement between methods doesn't show that they're right.", "quantities": [{"quantity": "the vertical ionisation energy, in eV", "methods_and_checks": ["Single points in PySCF, in a triple-zeta basis with diffuse functions (quadruple zeta for CCSD(T)), on ωB97X-D3(BJ) structures, with a shared spin–orbit shift and, unless the value is vertical, zero-point energy. A member may never have been made. The check that follows covers only the members that are marked as within it. On 24 measured vertical ionisation energies of transition metals' compounds (d⁰ and d¹⁰ halides and oxides, metallocenes and two carbonyls), ωB97M-V is off by a mean of 0.22 eV (2.3%), which passes the limit of 5% that was set beforehand, as do its trends."], "members": [{"member": "HfH3Cl (X = H)", "ωB97M-V": 11.16, "PBE0-D3(BJ)": 10.84, "r²SCAN-D4": 10.69, "B2GP-PLYP-D3(BJ)": 11.09, "CCSD(T)": 11.18}, {"member": "HfF3Cl (X = F)", "ωB97M-V": 12.64, "PBE0-D3(BJ)": 12.55, "r²SCAN-D4": 12.42, "B2GP-PLYP-D3(BJ)": 12.61, "CCSD(T)": 12.66}, {"member": "HfClBr3 (X = Br)", "ωB97M-V": 10.92, "PBE0-D3(BJ)": 10.5, "r²SCAN-D4": 10.31, "B2GP-PLYP-D3(BJ)": 10.75, "CCSD(T)": 10.95}, {"member": "HfCl(NH2)3 (X = NH2, amido)", "ωB97M-V": 9.66, "PBE0-D3(BJ)": 9.15, "r²SCAN-D4": 8.85, "B2GP-PLYP-D3(BJ)": 9.46, "CCSD(T)": 9.7}, {"member": "HfCl(NMe2)3 (X = NMe2, dimethylamido)", "ωB97M-V": 8.18, "PBE0-D3(BJ)": 7.82, "r²SCAN-D4": 7.49, "B2GP-PLYP-D3(BJ)": 8.16}, {"member": "HfCl(OH)3 (X = OH, hydroxo)", "ωB97M-V": 11.15, "PBE0-D3(BJ)": 10.74, "r²SCAN-D4": 10.36, "B2GP-PLYP-D3(BJ)": 11.13, "CCSD(T)": 11.2}, {"member": "HfCl(OMe)3 (X = OMe, methoxo)", "ωB97M-V": 10.17, "PBE0-D3(BJ)": 9.57, "r²SCAN-D4": 9.14, "B2GP-PLYP-D3(BJ)": 9.94}], "agreement": {"margin": 0.05, "all methods": {"on_each_member's_sign": {"agree": 7, "disagree": 0}, "on_each_pair's_order": {"agree": 19, "disagree": 0, "too_close_to_tell": 2}}, "PBE0-D3(BJ) against ωB97M-V": {"on_each_member's_sign": {"agree": 7, "disagree": 0}, "on_each_pair's_order": {"agree": 20, "disagree": 0, "too_close_to_tell": 1}, "mean_difference": -0.387, "mean_absolute_difference_as_percent_of_the_mean_size": 3.7, "mean_absolute_difference_in_changes_between_members_as_percent_of_their_mean_size": 11.3}, "r²SCAN-D4 against ωB97M-V": {"on_each_member's_sign": {"agree": 7, "disagree": 0}, "on_each_pair's_order": {"agree": 19, "disagree": 0, "too_close_to_tell": 2}, "mean_difference": -0.66, "mean_absolute_difference_as_percent_of_the_mean_size": 6.3, "mean_absolute_difference_in_changes_between_members_as_percent_of_their_mean_size": 19.0}, "B2GP-PLYP-D3(BJ) against ωB97M-V": {"on_each_member's_sign": {"agree": 7, "disagree": 0}, "on_each_pair's_order": {"agree": 20, "disagree": 0, "too_close_to_tell": 1}, "mean_difference": -0.106, "mean_absolute_difference_as_percent_of_the_mean_size": 1.0, "mean_absolute_difference_in_changes_between_members_as_percent_of_their_mean_size": 6.5}, "CCSD(T) against ωB97M-V": {"on_each_member's_sign": {"agree": 5, "disagree": 0}, "on_each_pair's_order": {"agree": 9, "disagree": 0, "too_close_to_tell": 1}, "mean_difference": 0.032, "mean_absolute_difference_as_percent_of_the_mean_size": 0.3, "mean_absolute_difference_in_changes_between_members_as_percent_of_their_mean_size": 1.3}}}, {"quantity": "the adiabatic ionisation energy, in eV", "methods_and_checks": ["Single points in PySCF, in a triple-zeta basis with diffuse functions (quadruple zeta for CCSD(T)), on ωB97X-D3(BJ) structures, with a shared spin–orbit shift and, unless the value is vertical, zero-point energy. A member may never have been made. Each ion has the lowest form that any start reached. Other isomers weren't searched for, and may lie lower. The check that follows covers only the members that are marked as within it. On 23 measured adiabatic ionisation energies of transition metals' compounds (small oxides, carbonyls, Cp compounds and three monofluorides), ωB97M-V is off by a mean of 0.22 eV (2.9%), which passes the limit of 5% that was set beforehand, as do its trends."], "members": [{"member": "HfH3Cl (X = H)", "note": "HfH3Cl⁺ has 1 new H–H contact at a bonding distance (0.77 Å). So this value isn't comparable with an intact ion's.", "ωB97M-V": 9.07, "PBE0-D3(BJ)": 8.91, "r²SCAN-D4": 8.89, "B2GP-PLYP-D3(BJ)": 8.93, "CCSD(T)": 9.02}, {"member": "HfF3Cl (X = F)", "ωB97M-V": 12.06, "PBE0-D3(BJ)": 12.02, "r²SCAN-D4": 12.04, "B2GP-PLYP-D3(BJ)": 12.03, "CCSD(T)": 12.06}, {"member": "HfClBr3 (X = Br)", "ωB97M-V": 10.5, "PBE0-D3(BJ)": 10.34, "r²SCAN-D4": 10.35, "B2GP-PLYP-D3(BJ)": 10.49, "CCSD(T)": 10.59}, {"member": "HfCl(NH2)3 (X = NH2, amido)", "ωB97M-V": 8.81, "PBE0-D3(BJ)": 8.51, "r²SCAN-D4": 8.38, "B2GP-PLYP-D3(BJ)": 8.74, "CCSD(T)": 8.83}, {"member": "HfCl(NMe2)3 (X = NMe2, dimethylamido)", "ωB97M-V": 7.47, "PBE0-D3(BJ)": 7.25, "r²SCAN-D4": 7.12, "B2GP-PLYP-D3(BJ)": 7.43}, {"member": "HfCl(OH)3 (X = OH, hydroxo)", "ωB97M-V": 10.62, "PBE0-D3(BJ)": 10.42, "r²SCAN-D4": 10.34, "B2GP-PLYP-D3(BJ)": 10.65, "CCSD(T)": 10.75}, {"member": "HfCl(OMe)3 (X = OMe, methoxo)", "note": "In r²SCAN-D4 the adiabatic ionisation energy is above the vertical one, by up to 0.14 eV in electronic energy, which a method's own lowest structures and states couldn't give. These are single points on ωB97X-D3(BJ)'s, so at least one of the two values is poor there.", "ωB97M-V": 9.58, "PBE0-D3(BJ)": 9.4, "r²SCAN-D4": 9.24, "B2GP-PLYP-D3(BJ)": 9.65}], "agreement": {"margin": 0.05, "all methods": {"on_each_member's_sign": {"agree": 7, "disagree": 0}, "on_each_pair's_order": {"agree": 20, "disagree": 0, "too_close_to_tell": 1}}, "PBE0-D3(BJ) against ωB97M-V": {"on_each_member's_sign": {"agree": 7, "disagree": 0}, "on_each_pair's_order": {"agree": 21, "disagree": 0}, "mean_difference": -0.18, "mean_absolute_difference_as_percent_of_the_mean_size": 1.8, "mean_absolute_difference_in_changes_between_members_as_percent_of_their_mean_size": 5.0}, "r²SCAN-D4 against ωB97M-V": {"on_each_member's_sign": {"agree": 7, "disagree": 0}, "on_each_pair's_order": {"agree": 20, "disagree": 0, "too_close_to_tell": 1}, "mean_difference": -0.25, "mean_absolute_difference_as_percent_of_the_mean_size": 2.6, "mean_absolute_difference_in_changes_between_members_as_percent_of_their_mean_size": 9.5}, "B2GP-PLYP-D3(BJ) against ωB97M-V": {"on_each_member's_sign": {"agree": 7, "disagree": 0}, "on_each_pair's_order": {"agree": 21, "disagree": 0}, "mean_difference": -0.0271, "mean_absolute_difference_as_percent_of_the_mean_size": 0.6, "mean_absolute_difference_in_changes_between_members_as_percent_of_their_mean_size": 4.6}, "CCSD(T) against ωB97M-V": {"on_each_member's_sign": {"agree": 5, "disagree": 0}, "on_each_pair's_order": {"agree": 10, "disagree": 0}, "mean_difference": 0.038, "mean_absolute_difference_as_percent_of_the_mean_size": 0.6, "mean_absolute_difference_in_changes_between_members_as_percent_of_their_mean_size": 5.6}}}, {"quantity": "the adiabatic electron affinity, in eV", "methods_and_checks": ["Single points in PySCF, in a triple-zeta basis with diffuse functions (quadruple zeta for CCSD(T)), on ωB97X-D3(BJ) structures, with a shared spin–orbit shift and, unless the value is vertical, zero-point energy. A member may never have been made. Each ion has the lowest form that any start reached. Other isomers weren't searched for, and may lie lower. The check that follows covers only the members that are marked as within it. On 36 measured adiabatic electron affinities of transition metals' compounds (mostly oxides and carbonyls, with only two halides), ωB97M-V is off by a mean of 0.20 eV (9.8%), which passes the limit of 12% that was set beforehand, as do its trends."], "members": [{"member": "HfH3Cl (X = H)", "ωB97M-V": 0.69, "PBE0-D3(BJ)": 0.7, "r²SCAN-D4": 0.75, "B2GP-PLYP-D3(BJ)": 0.6, "CCSD(T)": 0.67}, {"member": "HfF3Cl (X = F)", "ωB97M-V": 0.62, "PBE0-D3(BJ)": 0.63, "r²SCAN-D4": 0.65, "B2GP-PLYP-D3(BJ)": 0.62, "CCSD(T)": 0.64}, {"member": "HfClBr3 (X = Br)", "ωB97M-V": 1.33, "PBE0-D3(BJ)": 1.25, "r²SCAN-D4": 1.24, "B2GP-PLYP-D3(BJ)": 1.17, "CCSD(T)": 1.27}, {"member": "HfCl(NH2)3 (X = NH2, amido)", "note": "In ωB97M-V the anion lies above the neutral and a free electron, so it's at best metastable.", "ωB97M-V": -0.37, "PBE0-D3(BJ)": -0.37, "r²SCAN-D4": -0.33, "B2GP-PLYP-D3(BJ)": -0.36, "CCSD(T)": -0.23}, {"member": "HfCl(NMe2)3 (X = NMe2, dimethylamido)", "note": "In ωB97M-V the anion lies above the neutral and a free electron, so it's at best metastable.", "ωB97M-V": -0.43, "PBE0-D3(BJ)": -0.4, "r²SCAN-D4": -0.34, "B2GP-PLYP-D3(BJ)": -0.5}, {"member": "HfCl(OH)3 (X = OH, hydroxo)", "note": "The lowest form found of HfCl(OH)3⁻ doesn't hold its electron in ωB97M-V."}, {"member": "HfCl(OMe)3 (X = OMe, methoxo)", "note": "In ωB97M-V the anion lies above the neutral and a free electron, so it's at best metastable.", "ωB97M-V": -0.28, "PBE0-D3(BJ)": -0.26, "r²SCAN-D4": -0.18, "B2GP-PLYP-D3(BJ)": -0.35}], "agreement": {"margin": 0.05, "all methods": {"on_each_member's_sign": {"agree": 6, "disagree": 0}, "on_each_pair's_order": {"agree": 12, "disagree": 0, "too_close_to_tell": 3}}, "PBE0-D3(BJ) against ωB97M-V": {"on_each_member's_sign": {"agree": 6, "disagree": 0}, "on_each_pair's_order": {"agree": 14, "disagree": 0, "too_close_to_tell": 1}, "mean_difference": -0.00167, "mean_absolute_difference_as_percent_of_the_mean_size": 4.0, "mean_absolute_difference_in_changes_between_members_as_percent_of_their_mean_size": 4.7}, "r²SCAN-D4 against ωB97M-V": {"on_each_member's_sign": {"agree": 6, "disagree": 0}, "on_each_pair's_order": {"agree": 14, "disagree": 0, "too_close_to_tell": 1}, "mean_difference": 0.0383, "mean_absolute_difference_as_percent_of_the_mean_size": 11.0, "mean_absolute_difference_in_changes_between_members_as_percent_of_their_mean_size": 8.9}, "B2GP-PLYP-D3(BJ) against ωB97M-V": {"on_each_member's_sign": {"agree": 6, "disagree": 0}, "on_each_pair's_order": {"agree": 13, "disagree": 0, "too_close_to_tell": 2}, "mean_difference": -0.0633, "mean_absolute_difference_as_percent_of_the_mean_size": 10.8, "mean_absolute_difference_in_changes_between_members_as_percent_of_their_mean_size": 8.7}, "CCSD(T) against ωB97M-V": {"on_each_member's_sign": {"agree": 4, "disagree": 0}, "on_each_pair's_order": {"agree": 5, "disagree": 0, "too_close_to_tell": 1}, "mean_difference": 0.02, "mean_absolute_difference_as_percent_of_the_mean_size": 8.0, "mean_absolute_difference_in_changes_between_members_as_percent_of_their_mean_size": 12.4}}}, {"quantity": "the peak of the total cross section for ionisation by electrons, in Å²", "methods_and_checks": ["The binary-encounter-Bethe (BEB) model, on PySCF's Hartree–Fock orbitals with its threshold moved to DFT's ionisation energy, or on G₀W₀'s levels from ωB97X-D3(BJ). Both have core potentials beyond Ne. On 1 measured peak cross section of a transition metal's compound, BEB on Hartree–Fock's levels is off by 0.30 Å² (2.0%), but that is too few to judge."], "members": [{"member": "HfH3Cl (X = H)", "BEB on Hartree–Fock's levels": 8.83, "BEB on G₀W₀'s levels": 9.38}, {"member": "HfF3Cl (X = F)", "BEB on Hartree–Fock's levels": 8.72, "BEB on G₀W₀'s levels": 10.1}, {"member": "HfClBr3 (X = Br)", "BEB on Hartree–Fock's levels": 17.5, "BEB on G₀W₀'s levels": 19.7}, {"member": "HfCl(NH2)3 (X = NH2, amido)", "BEB on Hartree–Fock's levels": 14.8, "BEB on G₀W₀'s levels": 16.9}, {"member": "HfCl(NMe2)3 (X = NMe2, dimethylamido)", "BEB on Hartree–Fock's levels": 30.8, "BEB on G₀W₀'s levels": 34.4}, {"member": "HfCl(OH)3 (X = OH, hydroxo)", "BEB on Hartree–Fock's levels": 12.1, "BEB on G₀W₀'s levels": 13.8}, {"member": "HfCl(OMe)3 (X = OMe, methoxo)", "BEB on Hartree–Fock's levels": 19.3, "BEB on G₀W₀'s levels": 22.3}], "agreement": {"BEB on G₀W₀'s levels against BEB on Hartree–Fock's levels": {"on_each_member's_sign": {"agree": 7, "disagree": 0}, "on_each_pair's_order": {"agree": 20, "disagree": 1}, "mean_difference": 2.08, "mean_absolute_difference_as_percent_of_the_mean_size": 13.0, "mean_absolute_difference_in_changes_between_members_as_percent_of_their_mean_size": 13.9}}}, {"quantity": "the mean static electronic polarisability, in Å³", "methods_and_checks": ["ωB97M-V without its VV10 term, in PySCF, with all electrons in x2c-TZVPPall and diffuse functions. The polarisability is the electronic part alone, from the dipole in small static fields. The check that follows covers only the members that are marked as within it. On 16 measured polarisabilities (of hydrides, halides, three metallocenes and OsO4), ωB97M-V is off by a mean of 0.31 Å³ (3.6%), which passes the limit of 6% that was set beforehand, as do its trends."], "members": [{"member": "HfH3Cl (X = H)", "ωB97M-V": 8.77}, {"member": "HfF3Cl (X = F)", "ωB97M-V": 7.26}, {"member": "HfClBr3 (X = Br)", "ωB97M-V": 17.3}, {"member": "HfCl(NH2)3 (X = NH2, amido)", "ωB97M-V": 12.3}, {"member": "HfCl(NMe2)3 (X = NMe2, dimethylamido)", "ωB97M-V": 23.9}, {"member": "HfCl(OH)3 (X = OH, hydroxo)", "ωB97M-V": 9.62}, {"member": "HfCl(OMe)3 (X = OMe, methoxo)", "ωB97M-V": 16.0}]}]}